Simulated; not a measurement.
{"series": "elimination from an adsorbed fragment, as the site changes (reaction: SiH₂* → Si* + H₂(g); crystal: Ge; face: (001)-2×1; cover of the other sites: H)", "what_changes": "the site", "about": "These values are gathered from the members' own records, and the series may have further members that aren't given here. A pair of members is compared in the methods that have both. The methods disagree on it if two put it in opposite orders, each by more than any stated margin, and it's otherwise too close to tell if one is within that margin. Signs are counted likewise. A percentage is null where the mean size is within the margin. Agreement between methods doesn't show that they're right.", "quantities": [{"quantity": "the largest rise on the whole way from the reactants to the products, any desorption included, in eV", "methods_and_checks": ["Plane-wave PAW DFT on slabs in the DFT code, with no zero-point terms. A learned potential proposed the structures, r²SCAN+rVV10 converged them, and any other method is a single point on those. This sort of step hasn't been checked against measurements. Where 17 of our saddles' energies from the gas were set against experiments, mostly for small molecules on silicon and metals, r²SCAN+rVV10 was off by 0.38 eV on average (70% of their mean size), and too low in 16. On the same structures the error was 0.30 eV (55%) in rev-vdW-DF2, 0.28 eV (51%) in RPBE. RPBE has no dispersion term, so can put a state that dispersion binds, as it does a large adsorbed molecule, far too high. The methods' agreement is therefore also counted without it. A value “on a cluster” is a hybrid's on the slab, corrected to the named method on a cluster that is cut from it, and so isn't independent of that hybrid's."], "members": [{"member": "bridging neighbouring atoms of two dimers in one row (Ge and Ge)", "r²SCAN+rVV10": 1.96, "CCSD(T) on a cluster": 2.14, "HSE06-D3(BJ)": 1.99, "rev-vdW-DF2": 1.84, "RPBE": 1.86, "ωB97M-V": 2.1}, {"member": "bridging the two atoms of one dimer (Ge and Ge)", "note": "Its own record lists a doubt. One of its bonds parts where no saddle was located, so its value may be too low.", "r²SCAN+rVV10": 1.78, "CCSD(T) on a cluster": 1.84, "HSE06-D3(BJ)": 1.73, "rev-vdW-DF2": 1.62, "RPBE": 1.67, "ωB97M-V on a cluster": 1.78}], "agreement": {"margin": 0.03, "all methods but CCSD(T) on a cluster and RPBE and ωB97M-V on a cluster": {"on_each_member's_sign": {"agree": 2, "disagree": 0}, "on_each_pair's_order": {"agree": 1, "disagree": 0}}, "all methods": {"on_each_member's_sign": {"agree": 2, "disagree": 0}, "on_each_pair's_order": {"agree": 1, "disagree": 0}}, "HSE06-D3(BJ) against r²SCAN+rVV10": {"on_each_member's_sign": {"agree": 2, "disagree": 0}, "on_each_pair's_order": {"agree": 1, "disagree": 0}, "mean_difference": -0.01, "mean_absolute_difference_as_percent_of_the_mean_size": 2.1, "mean_absolute_difference_in_changes_between_members_as_percent_of_their_mean_size": 44.4}, "rev-vdW-DF2 against r²SCAN+rVV10": {"on_each_member's_sign": {"agree": 2, "disagree": 0}, "on_each_pair's_order": {"agree": 1, "disagree": 0}, "mean_difference": -0.14, "mean_absolute_difference_as_percent_of_the_mean_size": 7.5, "mean_absolute_difference_in_changes_between_members_as_percent_of_their_mean_size": 22.2}, "CCSD(T) on a cluster against r²SCAN+rVV10": {"on_each_member's_sign": {"agree": 2, "disagree": 0}, "on_each_pair's_order": {"agree": 1, "disagree": 0}, "mean_difference": 0.12, "mean_absolute_difference_as_percent_of_the_mean_size": 6.4, "mean_absolute_difference_in_changes_between_members_as_percent_of_their_mean_size": 66.7}, "RPBE against r²SCAN+rVV10": {"on_each_member's_sign": {"agree": 2, "disagree": 0}, "on_each_pair's_order": {"agree": 1, "disagree": 0}, "mean_difference": -0.105, "mean_absolute_difference_as_percent_of_the_mean_size": 5.6, "mean_absolute_difference_in_changes_between_members_as_percent_of_their_mean_size": 5.6}}}, {"quantity": "the reaction energy, in eV", "methods_and_checks": ["Plane-wave PAW DFT on slabs in the DFT code, with no zero-point terms. A learned potential proposed the structures, r²SCAN+rVV10 converged them, and any other method is a single point on those. This sort of step hasn't been checked against measurements. Where 17 of our saddles' energies from the gas were set against experiments, mostly for small molecules on silicon and metals, r²SCAN+rVV10 was off by 0.38 eV on average (70% of their mean size), and too low in 16. On the same structures the error was 0.30 eV (55%) in rev-vdW-DF2, 0.28 eV (51%) in RPBE. RPBE has no dispersion term, so can put a state that dispersion binds, as it does a large adsorbed molecule, far too high. The methods' agreement is therefore also counted without it. A value “on a cluster” is a hybrid's on the slab, corrected to the named method on a cluster that is cut from it, and so isn't independent of that hybrid's."], "members": [{"member": "bridging neighbouring atoms of two dimers in one row (Ge and Ge)", "r²SCAN+rVV10": 1.26, "CCSD(T) on a cluster": 1.31, "HSE06-D3(BJ)": 1.27, "rev-vdW-DF2": 1.04, "RPBE": 0.99, "ωB97M-V": 1.38}, {"member": "bridging the two atoms of one dimer (Ge and Ge)", "note": "Its own record lists a doubt.", "r²SCAN+rVV10": 1.5, "CCSD(T) on a cluster": 1.37, "HSE06-D3(BJ)": 1.46, "rev-vdW-DF2": 1.14, "RPBE": 1.1, "ωB97M-V on a cluster": 1.46}], "agreement": {"margin": 0.03, "all methods but CCSD(T) on a cluster and RPBE and ωB97M-V on a cluster": {"on_each_member's_sign": {"agree": 2, "disagree": 0}, "on_each_pair's_order": {"agree": 1, "disagree": 0}}, "all methods": {"on_each_member's_sign": {"agree": 2, "disagree": 0}, "on_each_pair's_order": {"agree": 1, "disagree": 0}}, "HSE06-D3(BJ) against r²SCAN+rVV10": {"on_each_member's_sign": {"agree": 2, "disagree": 0}, "on_each_pair's_order": {"agree": 1, "disagree": 0}, "mean_difference": -0.015, "mean_absolute_difference_as_percent_of_the_mean_size": 1.8, "mean_absolute_difference_in_changes_between_members_as_percent_of_their_mean_size": 20.8}, "rev-vdW-DF2 against r²SCAN+rVV10": {"on_each_member's_sign": {"agree": 2, "disagree": 0}, "on_each_pair's_order": {"agree": 1, "disagree": 0}, "mean_difference": -0.29, "mean_absolute_difference_as_percent_of_the_mean_size": 21.0, "mean_absolute_difference_in_changes_between_members_as_percent_of_their_mean_size": 58.3}, "CCSD(T) on a cluster against r²SCAN+rVV10": {"on_each_member's_sign": {"agree": 2, "disagree": 0}, "on_each_pair's_order": {"agree": 1, "disagree": 0}, "mean_difference": -0.04, "mean_absolute_difference_as_percent_of_the_mean_size": 6.5, "mean_absolute_difference_in_changes_between_members_as_percent_of_their_mean_size": 75.0}, "RPBE against r²SCAN+rVV10": {"on_each_member's_sign": {"agree": 2, "disagree": 0}, "on_each_pair's_order": {"agree": 1, "disagree": 0}, "mean_difference": -0.335, "mean_absolute_difference_as_percent_of_the_mean_size": 24.3, "mean_absolute_difference_in_changes_between_members_as_percent_of_their_mean_size": 54.2}}}]}